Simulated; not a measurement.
{"formula": "Ag4In", "space_group": "Fdd2", "property": "plasma frequency and Fermi velocity", "method": {"name": "r²SCAN", "program": "The DFT code and BoltzTraP2 26.3.1", "known_error": "In our tests on 28 metals, its plasma frequencies missed the measured ones by 13% in the median and were mostly too high, most of all in the magnets Fe and FeSn, at 1.7 and 2.6 times the measured."}, "notes": ["BoltzTraP2 interpolated the bands from 1323 irreducible k-points. The sums over the Fermi surface are at 300 K, without spin–orbit coupling. The plasma frequency is Drude's, unscreened. All electrons are taken to have one mean free path λ, which isn't calculated. Correlations that make electrons heavier are left out.", "The remaining notes are on the crystal's structure and ground state.", "Another structure of this formula, one from Alexandria in space group I4/m, lies 15 meV per atom below the crystal."], "structure": {"cell": {"a": 9.883, "b": 14.086, "c": 5.241}, "sites": [["Ag", "16b", 0.0257, 0.2035, 0], ["Ag", "16b", 0.0412, 0.0989, 0.5385], ["In", "8a", 0, 0, 0.0643]], "relaxed_in": "r²SCAN", "starting_structure": "a calculated one from the Alexandria database"}, "values": {"plasma_frequency_eV": 6.54, "rms_fermi_velocity_1e5_m_per_s": 11.2, "resistivity_times_mean_free_path_1e-16_ohm_m2": 13.4, "lowest_plasma_frequency_eV": 6.53, "highest_plasma_frequency_eV": 6.55, "resistivity_times_mean_free_path_along_best_axis_1e-16_ohm_m2": 13.1, "resistivity_times_mean_free_path_along_worst_axis_1e-16_ohm_m2": 13.7}, "ground_state": {"method": "r²SCAN", "program": "dft", "energy_above_hull_meV_per_atom": 17, "magnetic_order": "none"}, "notes_on_the_results": {"notes": ["The plasma frequency is 6.55 eV along a, 6.53 along b and 6.53 along c, with a root mean square of 6.54. On their own k-mesh, these sums have 0.24 states per eV and atom at the Fermi level.", "The resistivity times λ is 13.1 × 10⁻¹⁶ Ω m² along c, 13.5 along b and 13.7 along a, with a harmonic mean of 13.4."]}, "run_times": {"this_property": ["r²SCAN single point with band energies, 8 runs (10 atoms, 240 k-points): from 22 s (bands at 90 k-points) to 69 s (bands at 661 k-points) on 16 vCPUs, summing to 5.7 min.", "BoltzTraP2, band interpolation and Boltzmann transport, 4 runs (10 atoms, 6 bands): from 10 s (218 irreducible k-points) to 20 s (1,323 irreducible k-points) on 4 vCPUs (AMD EPYC), summing to 52 s.", "Together these used 95 vCPU-minutes."]}}